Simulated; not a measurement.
{"step": "Al(C2H5)* → Al* + C2H5*", "face": "Al₃Ta(110)", "about": "Part of a network of reactions for the thermal atomic layer deposition of Al3Ta on itself. The slab was cut from the crystal at rev-vdW-DF2's lattice (a = 3.846, c = 8.550 Å), and is 8.1 Å thick, with its lowest 57% of atoms held and Al outermost. In rev-vdW-DF2 it had the lowest surface energy of 23 endings of 9 low-index faces that aren't polar, each in its smallest cell, at chemical potentials midway between those of the film's equilibria with its two neighbouring solids. In rev-vdW-DF2's tests of this slab with Cl, CO and an adatom, a finer k-mesh than the energies' moved an energy of adsorption by up to 0.01 eV (0.7%), a wider cell (where the site was the same) by 0.01 eV (0.6%), and more held layers by 0.04 eV (2.3%), where the percentages are of those energies' mean size.", "method": "Plane-wave PAW DFT in our DFT code. rev-vdW-DF2 made the structures and vibrations, from starts that learned potentials proposed, and r²SCAN+rVV10, optB88-vdW and RPBE are single points on those structures. optB88-vdW is close kin to rev-vdW-DF2, so their agreement shows little, and RPBE has no dispersion, so it binds large fragments too weakly. A star marks what is adsorbed. Each fragment is alone in its cell on a clean face, where a film that grows is crowded and rough. Energies are electronic, with no zero-point energy unless they say so. The slab is Al66Ta18, with its lowest 48 atoms held, in a cell of 1.40 nm² by 25 Å, with a dipole correction. Its k-mesh is 2×2 shifted for structures and 3×3 for energies, which are extrapolated from a Gaussian smearing of 0.2 eV. Each energy had a search for lower electronic states. rev-vdW-DF2's also tested for a magnet, and the other methods have spin only where it found one. Wavenumbers are with the slab held still, so by the reduced mass the stretch of a bond to one of its atoms is too low, by up to about half where that atom is much the lighter. Reactants and products are each at their lowest found, and apart, from runs that aren't among those timed here. Atoms count as bonded within 1.22 times the sum of their covalent radii plus 0.1 Å, and hollows of different stacking aren't told apart.", "search": "The learned potential PET-MAD began 18 scans and 40 guesses with the bonds half made, and refined the lowest, which it also tried at 24 other places. Another learned potential climbed from 32 copies of the lowest tops. DFT tried 4 of the lowest paths, and a lower one may exist. Moves between sites and conformers are taken to be faster than the step. One calculator jumped between all these structures, which is the likely cause of any warning on its trajectory's energy.", "known_errors": ["Against 15 barriers of small molecules on Ru, Rh, Ir and NiAl, derived from measurements (three are those of functionals that match molecular beams, one of them RPBE), the mean absolute error was 0.41 eV (46% of the mean size) in rev-vdW-DF2, 0.50 (55%) in r²SCAN+rVV10, 0.35 (39%) in optB88-vdW and 0.16 (18%) in RPBE. On average rev-vdW-DF2 put the 7 from the gas 0.56 eV (77%) too low, the 5 splittings on the surface 0.29 eV (31%) too low and the 3 recombinations 0.28 eV (22%) too high. In rev-vdW-DF2, 29 differences between them of over 0.2 eV (0.87 on average) were 58% off, and 86% had the right sign. So rev-vdW-DF2 missed our pass mark (0.2 eV and 25%, with differences under 50% off and 85% right in sign). RPBE met it. Trends between faces are barely tested. No measured case had a halogen, a precursor or a large ligand, or was on Mo or a silicide.", "In all 26 whole reactions that were checked against tabulated enthalpies (of metal halides, carbonyls and RuO₄), all four methods put the way from the gaseous precursor to the film too far uphill, by a mean 1.6 to 1.9 eV a molecule (47% to 57% of the mean size). Their spread doesn't show this error, and how it's shared among the steps is unknown.", "A random 162 steps were searched again on PET-MAD alone, about three times as hard and from another seed. In rev-vdW-DF2 its top was over 0.1 eV lower (about 14% of a typical barrier) in 24, and that much higher in 11. Only 10 of the lower ones were converged saddles that lead to the products, and those were at most 0.5 eV lower.", "As a test of the program alone, VASP made r²SCAN+rVV10 single points on the same structures for 1099 steps of smaller fragments without spin. Its barriers differed from our DFT code's by a mean 0.004 eV (0.6% of their mean size), and by at most 0.03."], "outcome": "The top is a saddle that was converged on DFT's forces, with a negative curvature along its mode. DFT relaxations from its two sides gave the structures before and after it. Those could stop at 0.05 eV/Å, so either may be a shelf and no true minimum.", "top_above_the_reactants_eV": {"rev-vdW-DF2": 0.52, "r²SCAN+rVV10": 0.6, "optB88-vdW": 0.55, "RPBE": 0.57, "range": "0.08 eV, 14% of their mean size (0.08 eV without RPBE)"}, "reaction_energy_eV": {"rev-vdW-DF2": -0.09, "r²SCAN+rVV10": 0.03, "optB88-vdW": -0.12, "RPBE": -0.07, "range": "0.15 eV, of values near zero (0.15 eV without RPBE)", "signs": "too near zero to tell"}, "rates": {"about": "By transition-state theory, at kT/h over the highest in free energy of the top and the two sides, with no tunnelling, diffusion or count of equivalent paths. Where two fragments meet, a constant is per site, and is to be multiplied by both coverages. The adsorbate's atoms vibrate harmonically on a rigid slab, with imaginary modes and those under 50 cm⁻¹ raised to that, which understates the entropy of what is loosely bound.", "°C": [200, 300, 400], "forward": {"rev-vdW-DF2_zero_point_change_to_the_top_eV": -0.04, "rev-vdW-DF2_prefactor_over_the_top_at_300_°C_per_s": "1.4e+12", "log10_rate_constant_per_s": {"rev-vdW-DF2": [7.0, 7.9, 8.5], "r²SCAN+rVV10": [6.1, 7.2, 8.0], "optB88-vdW": [6.7, 7.7, 8.4], "RPBE": [6.4, 7.4, 8.2], "range": [0.9, 0.7, 0.5], "range_without_RPBE": [0.9, 0.7, 0.5]}}, "backward": {"rev-vdW-DF2_zero_point_change_to_the_top_eV": -0.02, "rev-vdW-DF2_prefactor_over_the_top_at_300_°C_per_s": "1.5e+12", "log10_rate_constant_per_s": {"rev-vdW-DF2": [5.8, 6.9, 7.7], "r²SCAN+rVV10": [6.3, 7.3, 8.1], "optB88-vdW": [5.3, 6.5, 7.4], "RPBE": [5.5, 6.7, 7.5], "range": [1.0, 0.8, 0.7], "range_without_RPBE": [1.0, 0.8, 0.7]}}}, "in_rev-vdW-DF2": {"apart": {"Al(C2H5)*": "Al to 3 Al and 1 Ta", "Al*": "Al to 5 Al", "C2H5*": "C to 1 Al"}, "along_the_path": {"before": {"eV_against_the_top_on_the_structures_mesh": -0.53, "parting_Al1–C2_Å": 2.0, "bonded": "Al to 5 Al"}, "top": {"eV_against_the_top_on_the_structures_mesh": 0.0, "parting_Al1–C2_Å": 2.16, "bonded": "Al to 4 Al; C to 1 Al"}, "after": {"eV_against_the_top_on_the_structures_mesh": -0.5, "parting_Al1–C2_Å": 3.56, "bonded": "Al to 5 Al; C to 1 Al"}}, "at_the_top": {"bonds_to_the_slab_Å": {"Al1–Al(s)": [2.6, 2.7, 2.76, 2.94], "C2–Al(s)": [2.4]}, "own_bonds_Å": {"Al1–C2": 2.16, "C2–H3": 1.11, "C2–H4": 1.11, "C2–C5": 1.53, "C5–H6": 1.1, "C5–H7": 1.1, "C5–H8": 1.1}, "bader_charge_e": -0.31, "bader_charges_e": {"Al1": 0.51, "C2": -0.77, "H3": -0.04, "H4": 0.01, "C5": 0.02, "H6": -0.01, "H7": -0.0, "H8": -0.02}, "work_function_eV": {"clean": 4.01, "with_it": 3.91}, "largest_move_of_a_slab_atom_Å": 0.19, "wavenumbers_cm-1": "74i 64 97 116 136 171 231 252 376 465 856 922 968 1137 1193 1356 1360 1431 1443 2811 2901 2913 2969 2976", "structure_Å": "Al1 0.00 0.00 1.43; C2 1.10 -1.55 2.46; H3 1.73 -2.41 2.16; H4 1.85 -0.85 2.88; C5 0.10 -2.05 3.51; H6 -0.62 -2.76 3.05; H7 0.60 -2.58 4.34; H8 -0.50 -1.23 3.94; Al(s) -0.44 0.13 -1.23; Al(s) -1.75 -1.93 0.06; Al(s) 0.93 2.24 0.11; Al(s) 0.96 -2.03 0.11"}}, "run_times": ["a search for a fragment's poses with the learned potential PET-MAD (92 atoms): 658 s on 16 vCPUs (AMD EPYC).", "a search for a step's saddles with the learned potential PET-MAD (92 atoms): 1,295 s on 16 vCPUs (AMD EPYC).", "rev-vdW-DF2 search for a saddle and its ends in our DFT code, with the learned potential PET-MAD choosing the steps, 2 runs (92 atoms): 585 to 801 s each on 16 vCPUs (AMD EPYC).", "rev-vdW-DF2 relaxation of a slab in our DFT code (84 atoms): 35 s on 16 vCPUs (AMD EPYC).", "rev-vdW-DF2 single point on a slab in our DFT code, with a search for lower electronic states, 3 runs (84 to 92 atoms): 18 to 240 s each on 16 vCPUs (AMD EPYC).", "r²SCAN+rVV10 single point on a slab in our DFT code, with a search for lower electronic states, 2 runs (84 to 92 atoms): 126 to 134 s each on 16 vCPUs (AMD EPYC).", "optB88-vdW single point on a slab in our DFT code, with a search for lower electronic states, 2 runs (84 to 92 atoms): 29 to 60 s each on 16 vCPUs (AMD EPYC).", "RPBE single point on a slab in our DFT code, with a search for lower electronic states, 2 runs (84 to 92 atoms): 28 to 68 s each on 16 vCPUs (AMD EPYC, Intel Xeon).", "searches for saddles and their ends with a learned potential, and not DFT (92 atoms): 35 s on one shared H100.", "rev-vdW-DF2 force constants of an adsorbate by finite differences in our DFT code, 2 runs (92 atoms): 407 to 499 s each on 16 vCPUs (AMD EPYC)."]}